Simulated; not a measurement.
{"formula": "SrPt2P2", "space_group": "P4/nmm", "property": "band gap", "method": {"name": "HSE06, without phonons or spin–orbit coupling", "program": "dft", "known_error": "In our tests HSE06 closed several narrow gaps, of up to 0.3 eV, and an optical one of 0.75 eV. A zero can also be false where the real crystal has a lower symmetry."}, "values": {"band_gap_eV": 0.0, "band_gap_with_spin_orbit_eV": null}, "structure": {"origin_choice": 2, "cell": {"a": 4.333, "c": 9.616}, "sites": [["Sr", "2c", 0.25, 0.25, 0.2556], ["Pt", "2a", 0.75, 0.25, 0], ["Pt", "2c", 0.25, 0.25, 0.6121], ["P", "2b", 0.75, 0.25, 0.5], ["P", "2c", 0.25, 0.25, 0.8683]], "relaxed_in": "r²SCAN", "starting_structure": "a guess, made by putting other elements into a known structure and scaling its cell"}, "ground_state": {"method": "r²SCAN", "program": "dft", "energy_above_hull_meV_per_atom": 139, "band_gap_eV": 0.0, "band_gap_with_spin_orbit_eV": 0.0, "magnetic_order": "none"}, "notes_on_the_results": {"notes": ["HSE06 with spin–orbit coupling wasn't run, since so plain a metal would have no gap with it either."]}, "run_times": {"this_property": ["HSE06 single point with band energies (10 atoms, 147 k-points, bands at 7 k-points): 35 s on 16 vCPUs (AMD EPYC)."]}}